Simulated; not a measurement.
{"formula": "FrRb5F6", "space_group": "C2/m", "property": "refractive index and optical absorption", "method": {"name": "r²SCAN by independent particles, moved to HSE06's gap, without excitons, local fields, phonons or spin–orbit coupling", "program": "dft", "known_error": "In our tests on 54 crystals with direct gaps over 1.2 eV, it missed the refractive index measured below the gap by 3% on average, while Abbe numbers were about a quarter too high, and absorption near the edge was often only half the measured."}, "notes": ["The onsets rest on HSE06's gap, which is too narrow in such halides, and leave out excitons, which lower a real edge and so take back part of that error. In our tests on five, that gap lay from 1.5 eV under the measured edge of absorption to 0.3 above it.", "The remaining notes are on the crystal's structure and ground state.", "Nearly all the compounds of Fr from which the hull is built are copies of like elements' compounds, so a missing competing phase is likelier than usual.", "The gap of a halide in r²SCAN is typically 25 to 35% too narrow, by our tests.", "With spin–orbit coupling a gap in r²SCAN is usually too narrow, so it needn't be nearer the real one than the gap without."], "caution": "Some of these results are doubtful; see the notes after them.", "structure": {"cell": {"a": 7.024, "b": 12.157, "c": 7.016, "beta": 109.51}, "sites": [["Fr", "2a", 0, 0, 0], ["Rb", "2d", 0, 0.5, 0.5], ["Rb", "4g", 0, 0.3331, 0], ["Rb", "4h", 0, 0.1653, 0.5], ["F", "4i", 0.2633, 0, 0.7422], ["F", "8j", 0.2392, 0.3252, 0.7426]], "relaxed_in": "r²SCAN", "starting_structure": "a guess, made by putting other elements into another crystal's structure, with its cell estimated from like compounds, by learned potentials and a fit to DFT's volumes"}, "values": {"refractive_index_at_long_wavelengths": 1.47, "electronic_permittivity": 2.15, "refractive_index_at_589_nm": 1.48, "birefringence_at_long_wavelengths": 0.0, "birefringence_at_589_nm": 0.0, "abbe_number": 85, "onset_of_direct_absorption_at_1_per_μm_eV": 7.39, "onset_above_band_gap_eV": 0.21, "onset_of_direct_absorption_at_10_per_μm_eV": 8.4, "direct_absorption_at_589_nm_per_μm": 0, "efficiency_of_an_ideal_solar_cell_0.5_μm_thick_by_direct_absorption_percent": 0.0}, "ground_state": {"method": "r²SCAN", "program": "dft", "energy_above_hull_meV_per_atom": 9, "magnetic_order": "none"}, "notes_on_the_results": {"notes": ["Every transition is moved up by 1.19 eV, which makes the least direct gap 7.20 eV, as in HSE06. That is also its band gap, to within 0.02 eV.", "The transition across r²SCAN's least direct gap, at Γ, is weak: its Kane energy 2|p|²/m is 0.27 eV, as a mean over polarisations. The first transition at that point whose mean Kane energy is 1 eV or more lies 0.10 eV higher.", "Some polarisation reaches 1 per μm at 7.36 eV, and at 7.48 eV all of them do, a spread of 0.12 eV. The first polarisation lies along b and the last at 29° from c, 90° apart.", "Up to 14 eV, the mean ε₂, smoothed by 0.1 eV, has peaks of 1.4 at 11.1 eV, 1.5 at 12.0 eV and 2.4 at 13.5 eV.", "Spin–orbit coupling, which is left out, narrows the least direct gap by 0.20 eV, and may move the onsets by as much."]}, "run_times": {"this_property": ["HSE06 single point with band energies (12 atoms, 3×3×3 k-mesh, bands at 7 k-points): 24 s on 16 vCPUs (Intel Xeon).", "r²SCAN single point with independent-particle optics, 2 runs (12 atoms, 4×4×4 k-mesh): 15 s (1 k-point for the optics, 34 empty bands) and 4.2 min (57 empty bands, k·p interpolation between the k-points) on 4 vCPUs (AMD EPYC).", "Together these used 24 vCPU-minutes."]}}